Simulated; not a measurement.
{"formula": "Ba2Cu3AgSb4", "space_group": "P-4m2", "property": "plasma frequency and Fermi velocity", "method": {"name": "r²SCAN+rVV10", "program": "The DFT code and BoltzTraP2 26.3.1", "known_error": "In our tests on 28 metals, its plasma frequencies missed the measured ones by 13% in the median and were mostly too high, most of all in the magnets Fe and FeSn, at 1.7 and 2.6 times the measured."}, "notes": ["BoltzTraP2 interpolated the bands from 576 irreducible k-points. The sums over the Fermi surface are at 300 K, without spin–orbit coupling. The plasma frequency is Drude's, unscreened. All electrons are taken to have one mean free path λ, which isn't calculated. Correlations that make electrons heavier are left out."], "structure": {"cell": {"a": 4.724, "c": 10.787}, "sites": [["Ba", "2g", 0, 0.5, 0.2445], ["Cu", "1a", 0, 0, 0], ["Cu", "2g", 0, 0.5, 0.6216], ["Ag", "1b", 0.5, 0.5, 0], ["Sb", "1c", 0.5, 0.5, 0.5], ["Sb", "1d", 0, 0, 0.5], ["Sb", "2g", 0, 0.5, 0.8648]], "relaxed_in": "r²SCAN+rVV10", "starting_structure": "a calculated one from the Alexandria database"}, "values": {"plasma_frequency_eV": 4.37, "rms_fermi_velocity_1e5_m_per_s": 7.4, "resistivity_times_mean_free_path_1e-16_ohm_m2": 20.4, "lowest_plasma_frequency_eV": 2.37, "highest_plasma_frequency_eV": 5.09, "resistivity_times_mean_free_path_along_best_axis_1e-16_ohm_m2": 15.4, "resistivity_times_mean_free_path_along_worst_axis_1e-16_ohm_m2": 57.9}, "ground_state": {"method": "r²SCAN+rVV10", "program": "dft", "energy_above_hull_meV_per_atom": 12, "magnetic_order": "none"}, "notes_on_the_results": {"notes": ["The plasma frequency is 5.09 eV in the ab plane and 2.37 along c, with a root mean square of 4.37. On their own k-mesh, these sums have 0.32 states per eV and atom at the Fermi level.", "The resistivity times λ is 15.4 × 10⁻¹⁶ Ω m² in the ab plane and 57.9 along c, with a harmonic mean of 20.4."]}, "run_times": {"this_property": ["r²SCAN+rVV10 single point with band energies, 7 runs (10 atoms, 196 k-points): from 14 s (bands at 40 k-points) to 47 s (bands at 320 k-points) on 16 vCPUs (AMD EPYC), summing to 3.8 min.", "BoltzTraP2, band interpolation and Boltzmann transport, 4 runs (10 atoms, 6 bands): from 5 s (40 irreducible k-points) to 10 s (576 irreducible k-points) on 4 vCPUs (AMD EPYC), summing to 29 s.", "Together these used 62 vCPU-minutes."]}}